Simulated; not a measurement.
{"formula": "Zr2Al4C5", "space_group": "R-3m", "property": "pair of antisites", "of": {"defect": "Al and Zr on each other's sites", "charge": 0}, "method": {"name": "r²SCAN supercell, relaxed in a fixed cell", "program": "dft", "known_error": "It wasn't checked against measurement; in seven tests a larger cell changed it by up to 0.34 eV, and may change it by more where the two atoms aren't neighbours or leave their sites."}, "notes": ["Two nearby atoms of unlike elements, from among Al and Zr, were exchanged in a supercell of 99 atoms that repeats every 10.0 Å, and all atoms were relaxed in the fixed cell.", "An element's sites are numbered in the order in which the structure lists them.", "The remaining notes are on the crystal's structure and ground state.", "A measured crystal that otherwise matches it is reported with a distortion to a lower symmetry, which the calculated one lacks."], "values": {"energy_to_exchange_two_nearby_atoms_eV": 3.06}, "structure": {"cell": {"a": 3.343, "c": 41.014}, "sites": [["Zr", "6c", 0, 0, 0.3665], ["Al", "6c", 0, 0, 0.0891], ["Al", "6c", 0, 0, 0.1891], ["C", "3a", 0, 0, 0], ["C", "6c", 0, 0, 0.1363], ["C", "6c", 0, 0, 0.2662]], "relaxed_in": "r²SCAN", "starting_structure": "a measured one from the Crystallography Open Database"}, "ground_state": {"method": "r²SCAN", "program": "dft", "energy_above_hull_meV_per_atom": 29, "magnetic_order": "none"}, "notes_on_the_results": {"notes": ["The cheapest pair is Al1–Zr (3.00 Å), whose exchange takes 3.06 eV.", "The mean distance to the atoms that were nearest to each site goes from 2.08 to 2.17 Å with Zr on Al1's site (4 C, which end at 2.08 to 2.24 Å) and from 2.37 to 2.37 Å with Al on Zr's site (6 C, which end at 2.21 to 2.54 Å).", "A learned potential (PET-OMat) gave DFT its first guesses, and found no other low minimum by pushing the atoms around this pair, leaving aside any in which it goes back. Also relaxed: Al2–Zr (4.95 Å), 0.19 eV higher. That comparison is only on the relaxation's coarser k-points.", "The remaining notes are on the crystal's structure and ground state.", "The crystal's relaxation began in space group R3m with 11 atoms in the primitive cell, and ended within 0.03 Å of the higher symmetry of space group R-3m."]}, "run_times": {"this_property": ["The learned potential PET-OMat, relaxations of a supercell with an antisite pair (99 atoms, 2 defect positions): 35 s on 16 vCPUs (Intel Xeon).", "r²SCAN relaxation in a fixed cell, 3 runs (99 atoms, 18 k-points, 4 steps): 62 to 68 s each on 16 vCPUs (AMD EPYC), summing to 3.2 min.", "r²SCAN single point, 6 runs: from 40 s (11 atoms, 1,296 k-points) to 5.4 min (99 atoms, 144 k-points) on 16 vCPUs (AMD EPYC), summing to 12 min.", "r²SCAN single point (11 atoms, 162 k-points): 10 s on 4 vCPUs (AMD EPYC).", "Together these used 4.3 vCPU-hours.", "Its runs, timed or not, include those on the perfect crystal."]}}